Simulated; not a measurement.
{"formula": "RbPuTiBr6", "space_group": "Cc", "property": "magnetic ground state among collinear orders", "method": {"name": "r²SCAN+U+rVV10 (U = 1.4 eV on Ti)", "program": "dft", "known_error": "On oxides and halides with a U in our tests, it told rightly whether a magnet has a net moment or is an antiferromagnet in 158 of 184, missed measured ordered moments by 0.3 μB on average, and gave an order to 10 of 11 that really have none."}, "notes": ["The moments are spins alone, and a site's is that within a sphere whose radius is about 0.4 of its atom's shortest bond.", "The values with spin–orbit coupling rest on a further run, with no atom moved and the spins started along c. All the others leave it out. A small change in an actinide's spin doesn't show that the coupling matters little.", "A partly filled 5f shell has several states in r²SCAN, and a calculation can end in one that is up to 0.1 eV per atom above the lowest, with another gap and another ranking of the magnetic orders.", "The moments on plutonium are the spins alone, without the orbital moment, which opposes the spin and is usually as large or larger. The real moments on plutonium, and their order, may be quite different, or they may vanish. With five 5f electrons plutonium's real moment is about 1 μB at most, and with six it is zero, so a larger spin here doesn't mean a larger real moment.", "r²SCAN puts the filled 5f levels of plutonium too high and the empty ones too low, so the real gap may be much wider than r²SCAN's, as it was by 1.5 to 2 eV in our tests of three dioxides.", "With a U, an order of the d orbitals can distort a crystal far more than it really does."], "caution": "Some of these results are doubtful; see the notes after them.", "structure": {"cell": {"a": 7.2, "b": 12.526, "c": 14.553, "beta": 90.1}, "sites": [["Rb", "4a", 0, 0.0015, 0], ["Pu", "4a", 0.0011, 0.3326, 0.25], ["Ti", "4a", 0.4998, 0.1675, 0.2502], ["Br", "4a", 0.1308, 0.4909, 0.6409], ["Br", "4a", 0.1714, 0.1881, 0.6396], ["Br", "4a", 0.2033, 0.1856, 0.1344], ["Br", "4a", 0.3045, 0.3207, 0.8595], ["Br", "4a", 0.324, 0.3065, 0.3635], ["Br", "4a", 0.3726, 0.0093, 0.3619]], "relaxed_in": "r²SCAN+U+rVV10 (U = 1.4 eV on Ti)", "starting_structure": "a calculated one from the Alexandria database"}, "values": {"magnetic_order": "ferromagnetic", "kind_of_order_is_decided_in_this_method": true, "net_moment_μB_per_formula_unit": 7.0, "magnetisation_T": 0.25, "site_moments_μB": {"Pu": 4.85, "Ti": 1.6}, "with_spin_orbit": {"sizes_of_spin_moments_μB": {"Pu": 4.68, "Ti": 1.61}, "net_spin_moment_μB_per_formula_unit": 6.86}, "without_it_on_the_same_k_points": {"sizes_of_spin_moments_μB": {"Pu": 4.85, "Ti": 1.6}, "net_spin_moment_μB_per_formula_unit": 7.0}, "list_of_orders": [{"order": "spins opposed in none of the Pu–Ti pairs at 4.14 Å, none at 4.16 Å, all at 4.20 Å and none at 7.28 Å", "energy_meV_per_magnetic_atom": -1.4}, {"order": "spins opposed in none of the Pu–Ti pairs at 4.14 Å, none at 4.16 Å, all at 4.20 Å and all at 7.28 Å", "energy_meV_per_magnetic_atom": -1.4}, {"order": "parallel spins", "energy_meV_per_magnetic_atom": 0}, {"order": "spins opposed in none of the Pu–Ti pairs at 4.14 Å, none at 4.16 Å, none at 4.20 Å and all at 7.28 Å", "energy_meV_per_magnetic_atom": 0.3}, {"order": "spins opposed in all of the Pu–Ti pairs at 4.14 Å, none at 4.16 Å, half at 4.20 Å and half at 7.28 Å", "energy_meV_per_magnetic_atom": 5.8}, {"order": "Pu opposed to Ti (spins opposed in all of the Pu–Ti pairs at 4.14 Å, all at 4.16 Å, all at 4.20 Å and all at 7.28 Å)", "energy_meV_per_magnetic_atom": 13.5}]}, "ground_state": {"method": "r²SCAN+U+rVV10", "program": "dft", "energy_above_hull_meV_per_atom": 49}, "notes_on_the_results": {"notes": ["By their coarse meshes of k-points, the list's energies can be several meV off.", "The crystal's relaxation began in space group P-31c with 18 atoms in the primitive cell, and didn't keep that symmetry.", "This is the lowest state found from 18 collinear starts. The list's distances and energies, per Pu or Ti atom, are from rougher runs with fewer k-points, on the structure relaxed from parallel spins. With the two compared states relaxed and with the full k-points, the best other state lies 1.3 meV per Pu or Ti atom higher. The list leaves out further states, from +3.8 up.", "The electrons with a U may settle in several states, and this is the lowest that a search found in this cell. The orbitals with a U have less symmetry than the starting structure, and the atoms were free to follow. A run that starts from free atoms' orbitals, with high parallel spins, ends instead in a metal. That lies 54 meV per atom above the lowest state that a search of the orbitals finds, with both on a starting guess that a learned potential had relaxed and DFT hadn't."]}}